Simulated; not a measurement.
{"formula": "Rh2Ga3", "space_group": "I4/mmm", "property": "plasma frequency and Fermi velocity", "method": {"name": "r²SCAN", "program": "The DFT code and BoltzTraP2 26.3.1", "known_error": "In our tests on 28 metals, its plasma frequencies missed the measured ones by 13% in the median and were mostly too high, most of all in the magnets Fe and FeSn, at 1.7 and 2.6 times the measured."}, "notes": ["BoltzTraP2 interpolated the bands from 5061 irreducible k-points. The sums over the Fermi surface are at 300 K, without spin–orbit coupling. The plasma frequency is Drude's, unscreened. All electrons are taken to have one mean free path λ, which isn't calculated. Correlations that make electrons heavier are left out."], "values": {"plasma_frequency_eV": 4.05, "rms_fermi_velocity_1e5_m_per_s": 3.8, "resistivity_times_mean_free_path_1e-16_ohm_m2": 12.1, "lowest_plasma_frequency_eV": 2.56, "highest_plasma_frequency_eV": 4.62, "resistivity_times_mean_free_path_along_best_axis_1e-16_ohm_m2": 9.21, "resistivity_times_mean_free_path_along_worst_axis_1e-16_ohm_m2": 32.7}, "structure": {"cell": {"a": 3.157, "c": 14.064}, "sites": [["Rh", "4e", 0, 0, 0.3954], ["Ga", "2a", 0, 0, 0], ["Ga", "4e", 0, 0, 0.1966]], "relaxed_in": "r²SCAN", "starting_structure": "a calculated one from the Alexandria database"}, "ground_state": {"method": "r²SCAN", "program": "dft", "energy_above_hull_meV_per_atom": 103, "magnetic_order": "none"}, "notes_on_the_results": {"notes": ["The plasma frequency is 4.62 eV in the ab plane and 2.56 along c, with a root mean square of 4.05. On their own k-mesh, these sums have 0.61 states per eV and atom at the Fermi level.", "The resistivity times λ is 9.21 × 10⁻¹⁶ Ω m² in the ab plane and 32.7 along c, with a harmonic mean of 12.1."]}, "run_times": {"this_property": ["r²SCAN single point with band energies, 6 runs (5 atoms, 675 k-points): from 5 s (bands at 108 k-points) to 14 s (bands at 320 k-points) on 4 vCPUs, summing to 62 s.", "r²SCAN single point with band energies, 4 runs (5 atoms, 675 k-points): from 5 s (bands at 684 k-points) to 21 s (bands at 1,826 k-points) on 16 vCPUs, summing to 50 s.", "BoltzTraP2, band interpolation and Boltzmann transport, 4 runs (5 atoms, 3 bands): from 6 s (108 irreducible k-points) to 28 s (1,826 irreducible k-points) on 4 vCPUs (AMD EPYC), summing to 48 s.", "BoltzTraP2, band interpolation and Boltzmann transport (5 atoms, 3 bands, 5,061 irreducible k-points): 1.9 min on 32 vCPUs (Intel Xeon).", "Together these used 80 vCPU-minutes."]}}